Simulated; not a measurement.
{"formula": "SrZn2SnGe", "space_group": "I4mm", "property": "Bader charges", "method": {"name": "r²SCAN, with Bader's analysis of the density", "program": "our DFT code", "known_error": "In our tests on over 100 crystals, our DFT code's and VASP's mean charges of an element differed by 0.01 e in the median, and by about 0.3 e at most, in perchlorates, where our DFT code's match a calculation with all the electrons."}, "notes": ["A Bader charge is not an oxidation state: in a salt it's usually smaller, and in an alloy it also counts how the atoms share the space.", "Our own script averages the atoms' charges, and gives any maximum of the density on a bond between two like atoms of a non-metal or metalloid to those atoms.", "Electrons between the atoms, as in an electride, count as an atom's unless the density has a maximum there.", "The values leave out spin–orbit coupling."], "structure": {"cell": {"a": 4.534, "c": 10.942}, "sites": [["Sr", "2a", 0, 0, 0], ["Zn", "4b", 0, 0.5, 0.2373], ["Sn", "2a", 0, 0, 0.3732], ["Ge", "2a", 0, 0, 0.6196]], "relaxed_in": "r²SCAN", "starting_structure": "a calculated one from the Open Quantum Materials Database"}, "values": {"mean_charges_e": {"Sr": 1.4, "Zn": 0.03, "Sn": -0.64, "Ge": -0.83}, "mean_basin_volumes_Å3": {"Sr": 20.0, "Zn": 18.2, "Sn": 30.2, "Ge": 25.9}}, "ground_state": {"method": "r²SCAN", "program": "our DFT code", "energy_above_hull_meV_per_atom": 33, "magnetic_order": "none"}, "run_times": {"this_property": ["Our DFT code, r²SCAN single point with Bader charges (5 atoms, 864 k-points): 22 s on 4 vCPUs (AMD EPYC)."]}}